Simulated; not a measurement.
{"formula": "Sc3AgO", "space_group": "I4/mcm", "property": "relaxed structure and formation energy", "method": {"name": "r²SCAN", "program": "dft", "known_error": "On compounds other than oxides and halides in our tests, it missed measured formation enthalpies by 0.06 eV per atom and volumes by 1.6% on average. Its competing phases and elements may have used one too. Put on one zero, their energies agreed within 0.13 meV per atom in nine of ten, but about one magnetic run in fifty ended in another state."}, "notes": ["A learned potential took the relaxation's first steps, and DFT finished it. No distortion of lower symmetry was looked for, except any that an order of spins or orbitals brings, so the crystal may be unstable against one.", "The hull is built from a list of measured and predicted phases of these elements, in the same method. Most of those were relaxed by a learned potential and then loosely by DFT, which in a few left the potential's cell as it was.", "In our tests the cohesive energies of 22 transition metals missed by 0.4 eV per atom on average, and a compound carries its elements' errors in proportion.", "The states at the Fermi level are averaged over about 0.1 eV.", "A label such as Sc1 counts that element's sites, in the structure's order.", "The formation energy is relative to hcp Sc (ferromagnetic in r²SCAN, unlike the real metal; the moments lower it by about 40 meV per atom), fcc Ag and O₂ molecules.", "Our list of phases has no other structure of this formula, so none was compared.", "r²SCAN puts Cu's and Ag's filled d levels too high, so such a compound's gap is typically 0.6 to 1.1 eV too narrow, and can close."], "structure": {"cell": {"a": 6.155, "c": 8.913}, "sites": [["Sc", "4a", 0, 0, 0.25], ["Sc", "8h", 0.1998, 0.6998, 0], ["Ag", "4b", 0, 0.5, 0.25], ["O", "4c", 0, 0, 0]], "relaxed_in": "r²SCAN", "before_relaxation": {"source": "a calculated one from the Open Quantum Materials Database", "space_group": "I4/mcm", "cell": {"a": 6.162, "c": 8.969}, "sites": [["Sc", "4a", 0, 0, 0.25], ["Sc", "8h", 0.1996, 0.6996, 0], ["Ag", "4b", 0, 0.5, 0.25], ["O", "4c", 0, 0, 0]]}}, "values": {"formation_energy_eV_per_atom": -1.475, "energy_above_hull_meV_per_atom": 0, "cohesive_energy_eV_per_atom": 5.03, "band_gap_eV": 0.0, "states_at_fermi_level_per_eV_per_atom": 0.27, "unenhanced_sommerfeld_coefficient_mJ_per_K2_per_mol_of_atoms": 0.64, "density_g_per_cm3": 5.09, "volume_Å3_per_atom": 16.88, "magnetic_order": "none", "dimensions_of_bonding": 3, "is_polar": false, "nearest_neighbours_Å": {"Sc–O": 2.22, "Sc–Ag": 2.83}, "neighbours": {"Sc1": "2 O at 2.23 Å (180° apart), 4 Ag at 3.08 Å and 8 Sc at 3.15 Å", "Sc2": "2 O at 2.22 Å (157° apart), 4 Ag (2 at 2.83 and 2 at 3.43 Å) and 9 Sc (4 at 3.14, 4 at 3.15 and 1 at 3.48 Å)", "Ag": "12 Sc (4 at 2.83, 4 at 3.08 and 4 at 3.43 Å)", "O": "6 Sc (4 at 2.22 and 2 at 2.23 Å) [OSc₆ octahedron]"}, "lowest_mixture_of_other_formulas": [{"formula": "Sc2Ag", "space_group": "Fd-3m", "share_of_atoms": 0.6, "formation_energy_eV_per_atom": -0.195, "structure_is_from": "Alexandria"}, {"formula": "Sc2O3", "space_group": "Ia-3", "share_of_atoms": 0.333, "formation_energy_eV_per_atom": -3.857, "structure_is_from": "the Materials Project"}, {"formula": "Sc", "share_of_atoms": 0.067}], "energy_above_that_mixture_meV_per_atom": -72}, "notes_on_the_results": {"notes": ["The relaxed crystal is itself among the listed phases, one from OQMD.", "No lower state came from starting with parallel or opposed spins.", "It has no gap, as the valence and conduction bands overlap, by at least 0.52 eV."]}, "run_times": {"relaxation_and_ground_state": ["The learned potential PET-MAD, first guess at the structure, which DFT may not use (10 atoms): 19 s on 4 vCPUs (AMD EPYC).", "r²SCAN single point, 10 runs: from 6 s (10 atoms, 6×6×6 k-mesh, light settings) to 38 s (20 atoms, 100 k-points, spin-polarised, light settings) on 4 vCPUs (AMD EPYC), summing to 3.0 min.", "r²SCAN single point, 2 runs (20 atoms, 108 k-points, spin-polarised, light settings): 14 to 17 s each on 16 vCPUs (AMD EPYC).", "r²SCAN relaxation (10 atoms, 6×6×6 k-mesh, 5 steps): 19 s on 4 vCPUs (AMD EPYC).", "r²SCAN single point with band energies, 2 runs (10 atoms, 7×7×7 k-mesh): 13 s (bands at 424 k-points) and 18 s (bands at 145 k-points) on 16 vCPUs.", "r²SCAN single point with band energies (10 atoms, 7×7×7 k-mesh, bands at 14 k-points): 16 s on 4 vCPUs (AMD EPYC).", "Together these used 32 vCPU-minutes."]}}